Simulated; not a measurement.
{"formula": "CsPuCl4", "space_group": "P2_1/c", "property": "magnetic ground state among collinear orders", "method": {"name": "r²SCAN+U (U = 1 eV on Pu)", "program": "dft", "known_error": "Our tests don't give its error for the magnetic order of a compound of Np or Pu, and it can choose the wrong order, or give one to a crystal that really has none."}, "notes": ["The moments are spins alone, and a site's is that within a sphere whose radius is about 0.4 of its atom's shortest bond.", "The values with spin–orbit coupling rest on a further run, with no atom moved and the spins started along c. All the others leave it out. A small change in an actinide's spin doesn't show that the coupling matters little.", "The moments on plutonium are the spins alone, without the orbital moment, which opposes the spin and is usually as large or larger. The real moments on plutonium, and their order, may be quite different, or they may vanish. With five 5f electrons plutonium's real moment is about 1 μB at most, and with six it is zero, so a larger spin here doesn't mean a larger real moment.", "With spin–orbit coupling a gap in r²SCAN+U is usually too narrow, so it needn't be nearer the real one than the gap without."], "caution": "Some of these results are doubtful; see the notes after them.", "structure": {"cell": {"a": 8.342, "b": 7.549, "c": 6.68, "beta": 86.51}, "sites": [["Cs", "2a", 0, 0, 0], ["Pu", "2d", 0.5, 0, 0.5], ["Cl", "4e", 0.1958, 0.0984, 0.4731], ["Cl", "4e", 0.4047, 0.6704, 0.3537]], "relaxed_in": "r²SCAN+U (U = 1 eV on Pu)", "starting_structure": "a calculated one from the Alexandria database"}, "values": {"magnetic_order": "ferromagnetic", "kind_of_order_is_decided_in_this_method": false, "net_moment_μB_per_formula_unit": 5.0, "magnetisation_T": 0.28, "site_moments_μB": {"Pu": 4.69}, "with_spin_orbit": {"sizes_of_spin_moments_μB": {"Pu": 4.53}, "net_spin_moment_μB_per_formula_unit": 4.86}, "without_it_on_the_same_k_points": {"sizes_of_spin_moments_μB": {"Pu": 4.69}, "net_spin_moment_μB_per_formula_unit": 5.0}, "list_of_orders": [{"order": "spins opposed in none of the Pu–Pu pairs at 5.04 Å, none at 6.68 Å and all at 8.34 Å", "energy_meV_per_magnetic_atom": -1.0}, {"order": "parallel spins", "energy_meV_per_magnetic_atom": 0}, {"order": "spins opposed in half of the Pu–Pu pairs at 5.04 Å, all at 6.68 Å and none at 8.34 Å", "energy_meV_per_magnetic_atom": 0.1}, {"order": "spins opposed in half of the Pu–Pu pairs at 5.04 Å, none at 6.68 Å and none at 8.34 Å", "energy_meV_per_magnetic_atom": 0.4}, {"order": "spins opposed in all of the Pu–Pu pairs at 5.04 Å, none at 6.68 Å and all at 8.34 Å", "energy_meV_per_magnetic_atom": 1.8}]}, "ground_state": {"method": "r²SCAN+U", "program": "dft", "energy_above_hull_meV_per_atom": 34}, "notes_on_the_results": {"notes": ["By their coarse meshes of k-points, the list's energies can be several meV off.", "The magnetic order is undecided, since the lowest states are too close to rank with confidence. One of them has opposed spins and no net moment, and the values are for another.", "This is the lowest state found from 13 collinear starts. The list's distances and energies, per Pu, are from rougher runs with fewer k-points, on the structure relaxed from parallel spins. With the full k-points, and relaxed only where that promised a gain, the best other state lies 0.1 meV per Pu higher. In the rougher runs, an opposed order at +1.8 meV per Pu has a gap in r²SCAN+U that is 0.12 eV wider than parallel spins'. The list leaves out further states, from +1.3 up.", "The electrons with a U may settle in several states, and this is the lowest that a search found in this cell."]}}